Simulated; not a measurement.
{"formula": "HfSn(BO3)2", "space_group": "R-3", "property": "band gap under pressure", "method": {"name": "r²SCAN, from cells of slightly less and more volume with the shape and atoms relaxed, at 0 K", "program": "dft", "known_error": "In our tests of r²SCAN on nine mostly stiff crystals without moments, the gap's dE/d ln V was on average 1.0 eV from the measured one and its dE/dP 7 meV per GPa, though a soft crystal's error per GPa can be many times that."}, "notes": ["The slopes leave out spin–orbit coupling, which can change them.", "The remaining notes are on the crystal's structure and ground state.", "The gap in r²SCAN is typically 20 to 30% too narrow, by our tests."], "caution": "Some of these results are doubtful; see the notes after them.", "values": {"gap_slope_with_pressure_meV_per_GPa": null, "gap_slope_with_log_volume_eV": null, "least_direct_gap_slope_with_log_volume_eV": null, "hydrostatic_bulk_modulus_GPa": 107}, "structure": {"cell": {"a": 5.029, "c": 16.495}, "sites": [["Hf", "3a", 0, 0, 0], ["Sn", "3b", 0, 0, 0.5], ["B", "6c", 0, 0, 0.2599], ["O", "18f", 0.0368, 0.4246, 0.4076]], "relaxed_in": "r²SCAN", "starting_structure": "a guess, made by putting other elements into a structure that a learned potential had relaxed, and scaling its cell"}, "ground_state": {"method": "r²SCAN", "program": "dft", "energy_above_hull_meV_per_atom": 68, "band_gap_eV": 4.06, "band_gap_with_spin_orbit_eV": 3.97, "magnetic_order": "none"}, "notes_on_the_results": {"notes": ["With 2% less and more volume (steps of 0.02 in ln V), and the shape and atoms relaxed, the pressure changes by +2.23 and −2.05 GPa, which is a bulk modulus of 107 GPa. Each 1% of volume changes a by 0.13% and c by 0.74%.", "The r²SCAN gap changes by −25 meV when squeezed and by −9 meV when stretched. Those make no single slope. The squeezed side alone gives a dE/d ln V of 1.25 eV and the stretched side −0.46, and neither counts as a result.", "The least direct gap changes by −27 meV when squeezed and by +9 meV when stretched. Those make no single slope. The squeezed side alone gives a dE/d ln V of 1.34 eV and the stretched side 0.44, and neither counts as a result."]}, "run_times": {"this_property": ["r²SCAN relaxation in a fixed cell, 5 runs (10 atoms, 400 k-points): from 6 s (1 step) to 12 s (5 steps) on 16 vCPUs (AMD EPYC), summing to 42 s.", "r²SCAN single point with band energies, 3 runs (10 atoms, 81 k-points, bands at 53 k-points): 10 to 11 s each on 4 vCPUs (AMD EPYC), summing to 32 s.", "Together these used 13 vCPU-minutes."]}}